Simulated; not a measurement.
{"material": "amorphous Ge₃₃In₁₁Te₅₆", "nominal_atomic_percent": {"Ge": 33.0, "In": 11.0, "Te": 56.0}, "how_its_cells_were_made": "A learned potential (a NEP) cooled 6 melts of about 100 atoms (starting temperature 1200 K) at 0.7 to 6.3 K/ps, under 0.3 GPa, and another, PET-MAD, annealed them. VASP, in r²SCAN+rVV10 without spin, then relaxed each glass's atoms and volume at 0 K. The melts were cooled under a load, which was chosen to bring six trial glasses near their measured densities. So fast a quench leaves more disorder than a real glass has, and the composition may really crystallise or unmix.", "cell": "Number 4 of 6. One cell's values scatter about the glass's.", "atoms_in_the_cell": {"Ge": 34, "In": 12, "Te": 57}, "structure": {"method": "A learned potential's quench, last relaxed in r²SCAN+rVV10 by our DFT code.", "cubic_cell_side_angstrom": 14.96, "positions_angstrom": {"Ge": [[10.0, 3.88, 6.18], [3.02, 14.88, 3.35], [2.69, 9.59, 4.85], [4.21, 9.98, 11.01], [5.91, 9.13, 0.75], [1.02, 2.75, 4.61], [9.56, 0.03, 7.64], [7.75, 0.9, 11.85], [0.76, 9.14, 8.29], [11.01, 7.43, 8.14], [14.74, 12.28, 6.16], [6.68, 9.63, 7.51], [4.39, 9.97, 8.47], [1.58, 14.07, 11.78], [12.16, 7.38, 13.18], [4.15, 3.73, 1.76], [1.94, 9.88, 12.35], [3.2, 1.4, 5.41], [11.13, 2.95, 0.26], [7.61, 12.29, 1.29], [1.33, 5.98, 12.46], [4.24, 5.91, 5.52], [9.27, 7.26, 6.06], [11.86, 14.2, 14.72], [3.69, 12.51, 2.83], [8.04, 10.48, 4.4], [6.75, 1.31, 3.6], [12.86, 4.92, 1.03], [8.75, 5.51, 14.18], [10.58, 11.1, 14.36], [1.7, 1.4, 9.32], [14.47, 10.11, 11.58], [14.73, 12.38, 3.58], [6.84, 9.48, 13.3]], "In": [[12.58, 5.7, 4.5], [4.55, 6.56, 13.9], [10.69, 11.12, 6.86], [13.89, 1.83, 11.79], [6.14, 2.23, 7.42], [4.69, 3.08, 11.19], [1.21, 6.08, 3.36], [11.12, 13.8, 3.42], [9.35, 10.42, 10.27], [9.17, 4.11, 9.64], [12.81, 3.59, 7.69], [14.59, 14.0, 14.79]], "Te": [[11.34, 1.4, 12.96], [14.72, 7.74, 10.29], [7.63, 4.68, 7.36], [3.78, 3.37, 8.58], [7.39, 3.69, 11.8], [3.63, 7.45, 3.29], [5.63, 7.73, 11.59], [7.23, 0.3, 9.23], [3.82, 14.05, 10.28], [5.44, 3.88, 4.18], [5.57, 0.0, 5.74], [1.25, 1.2, 13.4], [4.96, 0.5, 12.44], [0.47, 14.79, 2.61], [5.02, 11.25, 4.65], [1.58, 5.04, 6.0], [1.64, 10.84, 2.44], [3.02, 7.86, 7.72], [11.98, 12.21, 12.31], [9.45, 9.09, 12.82], [13.22, 2.87, 4.95], [14.38, 14.35, 10.3], [8.57, 3.17, 0.63], [8.33, 9.78, 1.71], [13.66, 9.46, 14.08], [10.62, 9.28, 4.74], [12.18, 13.44, 6.14], [9.81, 5.43, 3.95], [10.88, 6.77, 0.59], [14.83, 3.56, 9.76], [3.32, 4.11, 13.45], [13.32, 6.36, 7.16], [1.25, 0.31, 6.9], [13.86, 7.41, 2.68], [12.11, 1.08, 1.94], [9.96, 13.15, 10.65], [11.93, 9.87, 9.06], [1.16, 11.53, 9.31], [14.5, 9.53, 5.98], [9.24, 1.51, 5.34], [3.2, 12.04, 7.35], [13.87, 5.08, 13.44], [6.1, 11.59, 11.9], [10.96, 6.04, 10.44], [1.36, 3.64, 1.95], [8.64, 13.03, 14.02], [4.53, 1.05, 1.52], [6.67, 8.21, 5.28], [6.63, 6.45, 0.81], [12.62, 11.82, 2.03], [10.94, 1.89, 9.12], [8.27, 13.53, 3.5], [7.96, 11.92, 7.26], [5.1, 12.42, 0.6], [8.1, 8.18, 9.06], [2.11, 7.95, 14.34], [1.96, 12.29, 13.73]]}}, "density": {"method": "The volume that VASP's r²SCAN+rVV10 gave after the learned potential's quench.", "known_error": "It was about 4% under the measured density in 32 chalcogenide glasses and films.", "g_per_cm3": 5.51}, "thermal_conductivity": {"method": "Calculated by the harmonic theory of Allen and Feldman, in r²SCAN+rVV10 without spin, by our plane-wave PAW DFT code. That relaxed the cell's atoms again at its volume, to 0.003 eV/Å, and found its force constants by perturbation theory, at 300 eV and Γ. They were interpolated to 4×4×4 wavevectors, with the long-ranged forces of the Born charges. A mode's diffusivity sums its couplings to the others by the heat flux, and we gave that sum's delta function a Gaussian's standard deviation of 0.3 meV, which is four spacings of the lower half of the modes. The modes have Bose–Einstein statistics, and the structure is frozen at every temperature. Anharmonicity, the long free paths of sound waves, any electrons' heat and a film's interfaces are left out.", "known_error": "It usually reads low, and it failed its check on changes. For about 35 chalcogenide glasses and films at room temperature, it gave a median of about 0.75 of the measured value, and 0.6 to 1.15 for eight in ten. Most bulk selenides read about 0.7, as did Ge₂Sb₂Te₅, the best-measured film, while one laboratory's films and two Te-rich glasses mostly read high. It followed the changes among bulk Ge–Ga–Se glasses, but among like tellurides it did worse than assuming none. Other temperatures are unchecked, and many such glasses soften or crystallise below 600 K.", "at_300_k_w_per_m_k": 0.145, "along_x_y_and_z_at_300_k_w_per_m_k": [0.158, 0.135, 0.141], "by_temperature_w_per_m_k": {"100 K": 0.134, "150 K": 0.14, "200 K": 0.143, "250 K": 0.144, "300 K": 0.145, "400 K": 0.145, "500 K": 0.146, "600 K": 0.146}}, "dielectric_response": {"method": "Perturbation theory in r²SCAN+rVV10 by our DFT code, on one shifted k-point, with the ions' part from the harmonic modes at Γ. One soft mode can dominate that part in a cell.", "known_error": "These weren't checked against measurements, and defect levels in a quenched cell's gap can inflate them. In 99 chalcogenide cells the electronic constant was a median 6% above that of a method in VASP, and the static one 9%. In this cell, the program warned that the k-points may be too few for this response.", "electronic_dielectric_constant": 17.1, "static_dielectric_constant": 31.0, "mean_born_charges_e": {"Ge": 2.1, "In": 2.82, "Te": -1.85}}, "notes_on_the_results": {"remarks": ["5 of the 6 melts showed Bragg peaks at first, and ended amorphous only when cooled again, faster."]}, "run_times": ["r²SCAN+rVV10 relaxation, perturbation theory with a field and Allen–Feldman sums in our DFT code (103 atoms): 3,106 s on 16 vCPUs (AMD EPYC)."]}